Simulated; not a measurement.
{"formula": "Zr7O8N4", "space_group": "P1", "property": "relaxed structure and formation energy", "method": {"name": "r²SCAN", "program": "dft", "known_error": "On oxides and halides in our tests, it missed measured formation enthalpies by 0.07 eV per atom and volumes by 1% on average. Its competing phases and elements may have used any of our builds. Put on one zero, their energies agreed within 0.13 meV per atom in nine of ten, but about one magnetic run in fifty ended in another state."}, "notes": ["A learned potential took the relaxation's first steps, and DFT finished it. No distortion of lower symmetry was looked for, except any that an order of spins or orbitals brings, so the crystal may be unstable against one.", "The hull is built from a list of measured and predicted phases of these elements, in the same method. Most of those were relaxed by a learned potential and then loosely by DFT, which in a few left the potential's cell as it was.", "In our tests the cohesive energies of 22 transition metals missed by 0.4 eV per atom on average, and a compound carries its elements' errors in proportion.", "A label such as Zr1 counts that element's sites, in the structure's order.", "The formation energy is relative to ω-Zr (lower in r²SCAN than its usual form), O₂ molecules and N₂ molecules.", "The relaxed crystal is itself among the listed phases, one from the Materials Project.", "The gap in r²SCAN is typically 20 to 30% too narrow, by our tests."], "structure": {"cell": {"a": 6.204, "b": 6.232, "c": 6.304, "alpha": 99.74, "beta": 99.26, "gamma": 99.22}, "sites": [["Zr", "1a", 0, 0, 0], ["Zr", "1a", 0.091, 0.5736, 0.2775], ["Zr", "1a", 0.3048, 0.1652, 0.5509], ["Zr", "1a", 0.3957, 0.7406, 0.7914], ["Zr", "1a", 0.5471, 0.2563, 0.1104], ["Zr", "1a", 0.6861, 0.8813, 0.4191], ["Zr", "1a", 0.8252, 0.4716, 0.7252], ["O", "1a", 0.0135, 0.968, 0.3309], ["O", "1a", 0.1145, 0.4537, 0.5891], ["O", "1a", 0.1179, 0.6809, 0.9884], ["O", "1a", 0.2639, 0.3109, 0.2318], ["O", "1a", 0.508, 0.4422, 0.8396], ["O", "1a", 0.6034, 0.9328, 0.0881], ["O", "1a", 0.7589, 0.5643, 0.2906], ["O", "1a", 0.8632, 0.285, 0.9813], ["N", "1a", 0.2701, 0.0511, 0.8425], ["N", "1a", 0.362, 0.8028, 0.4707], ["N", "1a", 0.628, 0.211, 0.4779], ["N", "1a", 0.766, 0.795, 0.7305]], "relaxed_in": "r²SCAN", "before_relaxation": {"source": "a calculated one from the Materials Project", "space_group": "P1", "cell": {"a": 6.274, "b": 6.296, "c": 6.369, "alpha": 99.72, "beta": 99.26, "gamma": 99.24}, "sites": [["Zr", "1a", 0, 0, 0], ["Zr", "1a", 0.0888, 0.573, 0.2781], ["Zr", "1a", 0.3041, 0.1646, 0.5512], ["Zr", "1a", 0.3933, 0.7401, 0.7906], ["Zr", "1a", 0.546, 0.2548, 0.1111], ["Zr", "1a", 0.684, 0.882, 0.4209], ["Zr", "1a", 0.8226, 0.4727, 0.7255], ["O", "1a", 0.0115, 0.9695, 0.3308], ["O", "1a", 0.1133, 0.4538, 0.5899], ["O", "1a", 0.1151, 0.6805, 0.9879], ["O", "1a", 0.263, 0.312, 0.2319], ["O", "1a", 0.506, 0.4415, 0.8399], ["O", "1a", 0.5981, 0.9309, 0.0896], ["O", "1a", 0.7581, 0.5637, 0.2937], ["O", "1a", 0.8607, 0.2843, 0.981], ["N", "1a", 0.2688, 0.0509, 0.8428], ["N", "1a", 0.3594, 0.8037, 0.4706], ["N", "1a", 0.6265, 0.2109, 0.4784], ["N", "1a", 0.7625, 0.7959, 0.7324]]}}, "values": {"formation_energy_eV_per_atom": -3.023, "energy_above_hull_meV_per_atom": 15, "cohesive_energy_eV_per_atom": 7.32, "band_gap_eV": 3.26, "gap_is_direct": false, "least_direct_gap_eV": 3.32, "density_g_per_cm3": 5.87, "volume_Å3_per_atom": 12.24, "magnetic_order": "none", "dimensions_of_bonding": 3, "is_polar": true, "nearest_neighbours_Å": {"Zr–O": 2.07, "Zr–N": 2.08}, "neighbours": {"Zr1": "2 N at 2.09 and 2.12 Å and 5 O at 2.10 to 2.59 Å", "Zr2": "6 O at 2.07 to 2.56 Å and 1 N at 2.08 Å", "Zr3": "3 N (2 at 2.11 and 1 at 2.33 Å) and 4 O at 2.15 to 2.34 Å", "Zr4": "3 N (1 at 2.11, 1 at 2.19 and 1 at 2.37 Å) and 4 O (2 at 2.14, 1 at 2.30 and 1 at 2.32 Å)", "Zr5": "5 O at 2.08 to 2.23 Å and 2 N at 2.25 and 2.36 Å", "Zr6": "3 N (1 at 2.08, 1 at 2.12 and 1 at 2.13 Å) and 3 O (1 at 2.15, 1 at 2.16 and 1 at 2.20 Å) [ZrN₃O₃ octahedron, angles 77 to 107°]", "Zr7": "2 N at 2.10 and 2.11 Å and 5 O (4 at 2.12 to 2.30 and 1 at 2.87 Å)", "O1 and O6": "4 Zr (3 at 2.09 to 2.20 and 1 at 2.56 to 2.59 Å)", "O2, O3, O4, O5 and O8": "4 Zr at 2.07 to 2.43 Å", "O7": "4 Zr (3 at 2.07 to 2.16 and 1 at 2.87 Å)", "N1 and N2": "4 Zr at 2.08 to 2.33 Å", "N3 and N4": "4 Zr at 2.10 to 2.37 Å"}, "shortest_distances_of_other_pairs_Å": {"Zr–Zr": 3.3}, "lowest_mixture_of_other_formulas": [{"formula": "Zr2ON2", "space_group": "P1", "share_of_atoms": 0.526, "formation_energy_eV_per_atom": -2.404, "structure_is_from": "the Materials Project"}, {"formula": "ZrO2", "space_group": "P2_1/c", "share_of_atoms": 0.474, "formation_energy_eV_per_atom": -3.742, "structure_is_from": "the Materials Project"}], "energy_above_that_mixture_meV_per_atom": 15}, "notes_on_the_results": {"notes": ["Through its 3 to 6 O and 1 to 3 N, each Zr shares edges with 6 to 9 Zr, and corners with 3 to 6 Zr.", "Another structure of this formula, one from the Materials Project in space group P-1, lies 2 meV per atom above the crystal, which counts as a tie, and has nearly the same volume.", "No moments survive from a start with parallel spins.", "The band gap is indirect, from a point near k = (0.44, −0.37, 0.3) to a point near k = (0.17, 0.01, −0.15). The least direct gap lies at Γ. Here k is in the reciprocal axes of the conventional cell."]}, "run_times": {"relaxation_and_ground_state": ["The learned potential PET-MAD, first guess at the structure, which DFT may not use (19 atoms): 15 s on 4 vCPUs (AMD EPYC).", "r²SCAN single point, 2 runs (19 atoms): 49 s (48 k-points, spin-polarised) and 73 s (200 k-points) on 4 vCPUs (Intel Xeon).", "r²SCAN relaxation (19 atoms, 48 k-points, 6 steps): 15 s on 16 vCPUs (Intel Xeon).", "r²SCAN single point with band energies, 2 runs (19 atoms, 48 k-points): 10 s (bands at 23 k-points) and 28 s (bands at 175 k-points) on 16 vCPUs (AMD EPYC).", "Together these used 23 vCPU-minutes."]}}